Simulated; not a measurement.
{"formula": "LiBiCu2O4", "space_group": "P4/nmm", "property": "Bader charges", "method": {"name": "r²SCAN+U (U = 3 eV on Cu), with Bader's analysis of the density", "program": "our DFT code", "known_error": "In our tests on over 100 crystals, our DFT code's and VASP's mean charges of an element differed by 0.01 e in the median, and by about 0.3 e at most, in perchlorates, where our DFT code's match a calculation with all the electrons."}, "notes": ["A Bader charge is not an oxidation state: in a salt it's usually smaller, and in an alloy it also counts how the atoms share the space.", "Our own script averages the atoms' charges, and gives any maximum of the density on a bond between two like atoms of a non-metal or metalloid to those atoms.", "The values leave out spin–orbit coupling.", "The remaining notes are on the crystal's structure and ground state.", "In our tests on ten oxides and oxychlorides of divalent Cu, the gap in r²SCAN with a U missed measured ones by 0.4 eV on average, and was from 1.0 too narrow to 0.4 too wide.", "r²SCAN+U can choose the wrong magnetic order, or give one to a crystal that really has none.", "Where Cu is beyond divalent, the gap and the moments can be false: r²SCAN with a U gave both to LaCuO₃, whose films are paramagnetic metals (Wang et al., arXiv:2504.07369, 2025)."], "caution": "The crystal's structure or ground state is in some doubt; see the notes after the results.", "values": {"mean_charges_e": {"Li": 0.89, "Bi": 1.71, "Cu": 1.1, "O": -1.2}, "mean_basin_volumes_Å3": {"Li": 3.0, "Bi": 21.0, "Cu": 11.4, "O": 13.4}}, "structure": {"origin_choice": 2, "cell": {"a": 6.767, "c": 4.391}, "sites": [["Li", "2a", 0.75, 0.25, 0], ["Bi", "2c", 0.25, 0.25, 0.0313], ["Cu", "4e", 0, 0, 0.5], ["O", "8i", 0.25, 0.5248, 0.2823]], "relaxed_in": "r²SCAN+U (U = 3 eV on Cu)", "starting_structure": "a calculated one from the Materials Project"}, "ground_state": {"method": "r²SCAN+U", "program": "our DFT code", "energy_above_hull_meV_per_atom": 14, "magnetic_order": "antiferromagnetic"}, "notes_on_the_results": {"notes": ["The remaining notes are on the crystal's structure and ground state.", "In its magnetic order, a distortion strains the crystal by up to 2.1% and shifts atoms by up to 0.06 Å, which is averaged out in the structure that is given."]}, "run_times": {"this_property": ["Our DFT code, r²SCAN+U single point with Bader charges (16 atoms, 192 k-points, spin-polarised): 28 s on 16 vCPUs (AMD EPYC)."]}}